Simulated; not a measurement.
{"formula": "In2Te2Se", "space_group": "Cc", "property": "surface energy and band edges", "of": {"face": "(1 1 0)", "terminations": ["Se, with In at 0.42 Å beneath it as cut", "Se, with Te at 0.81 Å beneath it as cut"]}, "method": {"name": "r²SCAN+rVV10 on a slab", "program": "dft"}, "notes": ["The cut breaks 1.8 In–Se (2.54 Å) and 1.8 In–Te (2.83 Å) bonds per nm², for the two new faces together.", "The slab's two sides differ, so its energy and stress are their means, and any pair of numbers is in the order of the terminations.", "The slab is bare and stoichiometric. A learned potential (PET-OMat) chose its cut.", "The values leave out spin–orbit coupling.", "The remaining notes are on the crystal's structure and ground state.", "The gap in r²SCAN+rVV10 is typically 20 to 30% too narrow, by our tests.", "With spin–orbit coupling a gap in r²SCAN+rVV10 is usually too narrow, so it needn't be nearer the real one than the gap without."], "caution": "Some of these results are doubtful; see the notes after them.", "values": {"mean_surface_energy_J_per_m2": null, "ionisation_energy_eV": null, "electron_affinity_eV": null}, "structure": {"cell": {"a": 7.445, "b": 12.829, "c": 7.536, "beta": 109.44}, "sites": [["In", "4a", 0, 0.0895, 0], ["In", "4a", 0.046, 0.2575, 0.5094], ["Te", "4a", 0.1494, 0.2773, 0.9034], ["Te", "4a", 0.1939, 0.076, 0.3937], ["Se", "4a", 0.1397, 0.4185, 0.3629]], "relaxed_in": "r²SCAN+rVV10", "starting_structure": "a calculated one, made by putting other elements into a structure from the Materials Project or the Crystallography Open Database and relaxing it with the learned potential PET-OMat", "slab": {"atoms": 40, "thickness_A": 24.6, "surface_cell": {"a": 7.42, "b": 7.54, "gamma": 80.4}}}, "ground_state": {"method": "r²SCAN+rVV10", "program": "dft", "energy_above_hull_meV_per_atom": 11, "magnetic_order": "none"}, "notes_on_the_results": {"notes": ["As cut, the slab has an electric field inside, from a polar cut or from charge that passes between its sides, and it wasn't relaxed. Another termination of this face needn't have one. Such a field tilts a slab's levels, and makes its energy depend on its thickness. So its figures are unreliable, and none is given as a value."], "on_the_method": {"known_error": "None applies, since it gives no value."}}, "run_times": {"this_property": ["The learned potential PET-OMat, first guess at the structure, which DFT may not use (10 atoms): 8 s on 4 vCPUs (Intel Xeon).", "The learned potential PET-OMat, screening and relaxations of candidate slabs, 4 runs (at most 128 atoms): from 81 s (1 face) to 5.5 min (14 faces) on 16 vCPUs (AMD EPYC), summing to 10 min.", "r²SCAN+rVV10 relaxation in a fixed cell, 2 runs (9 k-points, cell with vacuum): 1.9 min (20 atoms, 6 steps) and 2.0 min (30 atoms, 5 steps) on 4 vCPUs (Intel Xeon).", "r²SCAN+rVV10 relaxation in a fixed cell, 3 runs (cell with vacuum): from 3.1 min (40 atoms, 6 k-points, 15 steps) to 7.0 min (60 atoms, 15 k-points, 8 steps) on 16 vCPUs, summing to 13 min.", "r²SCAN+rVV10 single point, 15 runs: from 14 s (10 atoms, 54 k-points) to 8.6 min (50 atoms, 9 k-points, cell with vacuum) on 4 vCPUs, summing to 32 min.", "r²SCAN+rVV10 single point, 2 runs: 8 s (40 atoms, 64 k-points, cell with vacuum) and 9 s (20 atoms, 400 k-points) on one H100 GPU.", "r²SCAN+rVV10 single point, 13 runs: from 20 s (20 atoms, 36 k-points) to 13 min (100 atoms, 24 k-points, cell with vacuum) on 16 vCPUs, summing to 47 min.", "r²SCAN+rVV10 single point with band energies, 2 runs (cell with vacuum): 47 s (30 atoms, 9 k-points, bands at 20 k-points) and 8.1 min (60 atoms, 40 k-points, bands at 17 k-points) on 16 vCPUs (AMD EPYC).", "r²SCAN+rVV10 single point with band energies, 2 runs (10 atoms, bands at 1 k-point): 19 s (3×3×3 k-mesh) and 29 s (60 k-points) on 4 vCPUs.", "HSE06 single point with band energies (10 atoms, 60 k-points, bands at 3 k-points): 33 s on 32 vCPUs (AMD EPYC).", "HSE06 single point (20 atoms, 4 k-points, cell with vacuum): 6.0 min on 16 vCPUs (AMD EPYC).", "HSE06 single point (40 atoms, 6 k-points, cell with vacuum): 38 min on 32 vCPUs (AMD EPYC).", "Together these used 46 vCPU-hours and 17 s of an H100.", "These runs were for 7 cuts of its faces together."]}}